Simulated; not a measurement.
{"formula": "Na3Sc3HfO8", "space_group": "R-3m", "property": "relaxed structure and formation energy", "method": {"name": "r²SCAN", "program": "dft", "known_error": "On oxides and halides in our tests, it missed measured formation enthalpies by 0.07 eV per atom and volumes by 1% on average. Its competing phases and elements may have used any of our builds. Put on one zero, their energies agreed within 0.13 meV per atom in nine of ten, but about one magnetic run in fifty ended in another state."}, "notes": ["A learned potential took the relaxation's first steps, and DFT finished it. No distortion of lower symmetry was looked for, except any that an order of spins or orbitals brings, so the crystal may be unstable against one.", "The values with spin–orbit coupling rest on a further run, with no atom moved. All the others leave it out.", "The hull is built from a list of measured and predicted phases of these elements, in the same method. Most of those were relaxed by a learned potential and then loosely by DFT, which in a few left the potential's cell as it was.", "In our tests the cohesive energies of 22 transition metals missed by 0.4 eV per atom on average, and a compound carries its elements' errors in proportion.", "A label such as O1 counts that element's sites, in the structure's order.", "The formation energy is relative to bcc Na, hcp Sc (ferromagnetic in r²SCAN, unlike the real metal; the moments lower that metal by about 40 meV per Sc atom), hcp Hf and O₂ molecules.", "Our list of phases has no other structure of this formula, so none was compared.", "The gap in r²SCAN is typically 20 to 30% too narrow, by our tests."], "values": {"formation_energy_eV_per_atom": -3.212, "energy_above_hull_meV_per_atom": 44, "cohesive_energy_eV_per_atom": 6.17, "band_gap_eV": 4.56, "gap_is_direct": false, "least_direct_gap_eV": 4.6, "density_g_per_cm3": 4.46, "volume_Å3_per_atom": 12.67, "magnetic_order": "none", "formation_energy_with_spin_orbit_eV_per_atom": -3.211, "band_gap_with_spin_orbit_eV": 4.55, "least_direct_gap_with_spin_orbit_eV": 4.56, "dimensions_of_bonding": 3, "is_polar": false, "nearest_neighbours_Å": {"Hf–O": 2.08, "Sc–O": 2.13, "Na–O": 2.46}, "neighbours": {"Na": "6 O at 2.46 Å [NaO₆ octahedron, angles 78 to 102°]", "Sc": "6 O (2 at 2.13 and 4 at 2.14 Å) [ScO₆ octahedron, angles 81 to 99°]", "Hf": "6 O at 2.08 Å [HfO₆ octahedron, angles 84 to 96°]", "O1": "3 Sc at 2.13 Å and 3 Na at 2.46 Å", "O2": "1 Hf at 2.08 Å, 2 Sc at 2.14 Å and 2 Na at 2.46 Å"}, "shortest_distances_of_other_pairs_Å": {"Na–Na": 3.17, "Sc–Sc": 3.17, "Sc–Hf": 3.17, "Na–Sc": 3.29, "Na–Hf": 3.29}, "lowest_mixture_of_other_formulas": [{"formula": "Na2HfO3", "space_group": "C2/c", "share_of_atoms": 0.4, "formation_energy_eV_per_atom": -2.848, "structure_is_by_analogy": true}, {"formula": "Sc2O3", "space_group": "Ia-3", "share_of_atoms": 0.333, "formation_energy_eV_per_atom": -3.857, "structure_is_from": "the Materials Project"}, {"formula": "NaScO2", "space_group": "R-3m", "share_of_atoms": 0.267, "formation_energy_eV_per_atom": -3.114, "structure_is_from": "the Materials Project"}], "energy_above_that_mixture_meV_per_atom": 44}, "structure": {"cell": {"a": 6.332, "c": 16.424}, "sites": [["Na", "9d", 0.5, 0, 0.5], ["Sc", "9e", 0.5, 0, 0], ["Hf", "3a", 0, 0, 0], ["O", "6c", 0, 0, 0.2668], ["O", "18h", 0.1624, 0.8376, 0.0653]], "relaxed_in": "r²SCAN", "before_relaxation": {"source": "a calculated one from the Alexandria database", "space_group": "R-3m", "cell": {"a": 6.378, "c": 16.69}, "sites": [["Na", "9d", 0.5, 0, 0.5], ["Sc", "9e", 0.5, 0, 0], ["Hf", "3a", 0, 0, 0], ["O", "6c", 0, 0, 0.2673], ["O", "18h", 0.162, 0.838, 0.0647]]}}, "notes_on_the_results": {"notes": ["Through its 6 O, Na shares edges with 4 Na, 4 Sc and 2 Hf, and corners with 6 Sc. Through its 6 O, Sc shares edges with 4 Na, 4 Sc and 2 Hf, and corners with 6 Na. Through its 6 O, Hf shares edges with 6 Na and 6 Sc.", "No moments survive from a start with parallel spins.", "The band gap is indirect, from a point near k = (0.25, 0.25, 0) to Γ. The least direct gap lies at Γ. Here k is in the reciprocal axes of the conventional cell."]}, "run_times": {"relaxation_and_ground_state": ["The learned potential PET-MAD, first guess at the structure, which DFT may not use (15 atoms): 9 s on 4 vCPUs (AMD EPYC).", "r²SCAN single point, 3 runs (15 atoms): from 10 s (50 k-points) to 15 s (6×6×6 k-mesh) on 4 vCPUs (Intel Xeon), summing to 38 s.", "r²SCAN relaxation (15 atoms, 4×4×4 k-mesh, 6 steps): 19 s on 4 vCPUs (Intel Xeon).", "r²SCAN single point with band energies, 2 runs (15 atoms, 4×4×4 k-mesh): 12 s (bands at 11 k-points) and 16 s (bands at 51 k-points) on 4 vCPUs (Intel Xeon).", "r²SCAN+SOC single point with band energies (15 atoms, 50 k-points, bands at 10 k-points): 13 s on 16 vCPUs (Intel Xeon).", "Together these used 9.7 vCPU-minutes."]}}